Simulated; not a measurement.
{"formula": "RbScCr2O8", "space_group": "P-3m1", "property": "elastic stiffness", "method": {"name": "r²SCAN, from the stresses under strains of about 1% with the atoms relaxed, at 0 K", "program": "dft", "known_error": "In our tests of r²SCAN on semiconductors and insulators without moments, the bulk modulus was typically 6% from the measured one (167 crystals), and the shear modulus 4%, mostly too high (57)."}, "notes": ["The constants are the independent ones, in Voigt's notation, with x along a and y in the plane of a and b.", "The first three moduli are a polycrystal's, as Hill's means of Reuss's and Voigt's bounds, and they give the sound speeds and the Debye temperature. The hydrostatic bulk modulus is a single crystal's, in the limit of zero pressure. The minimum conductivity is Cahill's estimate of what vibrations alone would carry in the same solid fully disordered, at high temperature, and isn't the crystal's.", "An elastically stable crystal can still have unstable vibrations.", "The remaining notes are on the crystal's structure and ground state.", "In a chromate or an alkali metal's vanadate, the gap in r²SCAN can be too wide, as four were by 15 to 23% in our tests."], "caution": "Some of these results are doubtful; see the notes after them.", "structure": {"cell": {"a": 5.569, "c": 7.638}, "sites": [["Rb", "1a", 0, 0, 0], ["Sc", "1b", 0, 0, 0.5], ["Cr", "2d", "1/3", "2/3", 0.2643], ["O", "2d", "1/3", "2/3", 0.0555], ["O", "6i", 0.1713, 0.8287, 0.3342]], "relaxed_in": "r²SCAN", "starting_structure": "a calculated one from the Materials Cloud three-dimensional crystals database, as copied in the data set Massive Atomic Diversity"}, "values": {"bulk_modulus_GPa": 33.7, "shear_modulus_GPa": 20.9, "young_modulus_GPa": 51.9, "poisson_ratio": 0.24, "elastically_stable": true, "elastic_constants_GPa": {"C11": 92.9, "C12": 38.5, "C13": 14.5, "C33": 33.1, "C44": 17.2, "C14": 4.4}, "density_g_per_cm3": 2.93, "hydrostatic_bulk_modulus_GPa": 28.2, "bulk_modulus_bounds_GPa": [28.2, 39.3], "shear_modulus_bounds_GPa": [19.3, 22.4], "universal_anisotropy_index": 1.2, "bulk_over_shear_modulus": 1.62, "young_moduli_along_x_y_z_GPa": [72.5, 72.5, 29.9], "linear_compressibilities_along_x_y_z_per_TPa": [4.73, 4.73, 26.1], "longitudinal_sound_speed_km_per_s": 4.58, "transverse_sound_speed_km_per_s": 2.67, "mean_sound_speed_km_per_s": 2.96, "debye_temperature_K": 342, "minimum_lattice_thermal_conductivity_W_per_m_K": 0.83}, "ground_state": {"method": "r²SCAN", "program": "dft", "energy_above_hull_meV_per_atom": 0, "magnetic_order": "none"}, "notes_on_the_results": {"notes": ["The crystal is so anisotropic that its polycrystal's bulk modulus, and what follows from that, is only a rough guide."]}, "run_times": {"this_property": ["r²SCAN relaxation in a fixed cell for the elastic constants, 4 runs (12 atoms, 108 k-points): from 14 s (7 steps) to 15 s (6 steps) on 16 vCPUs (AMD EPYC), summing to 59 s.", "r²SCAN relaxation in a fixed cell for the elastic constants (12 atoms, 108 k-points, 1 step): 11 s on 4 vCPUs (AMD EPYC).", "Together these used 16 vCPU-minutes."]}}